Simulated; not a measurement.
{"conductor": "RuAl (CsCl type)", "boundary": "Σ41 (443)[1-10] symmetric tilt boundary", "disorientation_deg": 55.9, "series": ["The resistance of grain boundaries in RuAl (CsCl type): symmetric tilt about [1-10]", "The resistance of the Σ41 (443)[1-10] symmetric tilt boundary in cubic conductors"], "method": "Landauer transmission at zero bias between two semi-infinite perfect crystals, from plane-wave PAW DFT in our DFT code, in r²SCAN, PBEsol and LAK (the meta-GGA of Lebeda, Aschebrock and Kümmel), all on one structure. The junction's potential comes from a slab of 233 atoms, with about 15 Å or more of each crystal, k-points that span 38 Å or more, a Gaussian smearing of 0.1 eV and no search for lower electronic states. The program then solved that slab again with Fermi–Dirac occupations at 300 K, on k-points that it chose for an error of 1% in the resistance (73 inequivalent ones in r²SCAN, where the table of runs counts the first run's). Each crystal's potential comes from a bulk run of its own. The plane waves fade out smoothly around 450 eV in r²SCAN, 360 eV in PBEsol and 570 eV in LAK. The conductance per area, G, is averaged over the electrons' energies at 300 K, with the atoms at rest, and is summed over 239 inequivalent k-points in r²SCAN, which the program refined. With G₁ and G₂ the perfect crystals' ballistic conductances, the specific resistance is 1/G − (1/G₁ + 1/G₂)/2, a formula that takes the arriving electrons' directions to be randomised. 1 fΩ m² is 10⁻¹⁵ Ω m².", "structure_found_by": "The clean boundary is flat, ordered and at 0 K. 322 trials on interatomic potentials, ranked by the learned potential PET-MAD, proposed its forms, at the crystal's own composition. r²SCAN relaxed the best in a periodic bicrystal, whose boundaries are about 12 Å apart, and this is the lowest that ended soundly, or the simplest that ties with it. It was then set between two perfect crystals at r²SCAN's lattice, which were held at the offset of that bicrystal's grains, and r²SCAN relaxed the 25 Å between them again, in a slab with about 7 Å or more of each.", "tests": "On 15 ordered grain boundaries in 11 conductors, 25 Å of each crystal in the slab changed the resistance by at most 0.5%. Relaxing a region about 10 Å thicker around each of those boundaries changed its resistance by at most 2%. As a second code, SIESTA with TBtrans repeated 200 of our smaller ordered boundaries in PBEsol, on the same structures and by the same formula. Of those, 95 had a guest, and 183 were drawn at random. It gave no result on 2 more. Our DFT code's whole resistance differed from SIESTA's by a median 1.3%, and by at most 20%.", "lab_check": "We found no usable measurement of the resistance of a boundary or fault in such a compound. On elemental metals' clean boundaries this method missed its lab check, as in earlier studies, since real polycrystals resisted up to several times as much.", "results": {"r²SCAN": {"specific_resistance_fOhm_m2": 1.34, "conductance_per_fOhm_m2": 0.4865, "perfect_crystal's_ballistic_conductance_per_fOhm_m2": 1.39, "percent_of_channels_reflected": 65.0, "program's_estimate_of_the_k_sum's_error_in_the_conductance_percent": 0.7}, "PBEsol": {"specific_resistance_fOhm_m2": 1.25, "conductance_per_fOhm_m2": 0.5069, "perfect_crystal's_ballistic_conductance_per_fOhm_m2": 1.39, "percent_of_channels_reflected": 63.4, "program's_estimate_of_the_k_sum's_error_in_the_conductance_percent": 0.8}, "LAK": {"specific_resistance_fOhm_m2": 1.44, "conductance_per_fOhm_m2": 0.4633, "perfect_crystal's_ballistic_conductance_per_fOhm_m2": 1.38, "percent_of_channels_reflected": 66.5, "program's_estimate_of_the_k_sum's_error_in_the_conductance_percent": 0.7}}, "range_across_methods_as_percent_of_their_mean": 13.8, "resistivity_that_one_such_boundary_across_a_line_every_10_nm_would_add_uOhm_cm": {"r²SCAN": 13.4, "PBEsol": 12.5, "LAK": 14.4}, "copper_calculated_likewise": {"boundary": "Σ5 (210)[001] symmetric tilt boundary", "specific_resistance_fOhm_m2": {"r²SCAN": 0.142, "PBEsol": 0.14, "LAK": 0.146}, "this_boundary's_over_that": {"r²SCAN": 9.4, "PBEsol": 8.9, "LAK": 9.9}}, "the_boundary": {"about": "In r²SCAN, for the clean boundary in the periodic bicrystal. A bond joins unlike atoms within 3.23 Å. An atom is disturbed if its neighbours lie, as a root mean square, over a tenth of the shortest bond from their places in either grain.", "lattice_constants_A": [2.983, 2.983, 2.983], "energy_J_m2": 1.522, "excess_volume_A3_per_A2": 0.32, "repeat's_area_A2": 57.0, "the_boundary's_plane_is": "a mirror", "disturbed_atoms_per_nm2": 36.9, "net_bonds_missing_per_nm2": 10.5, "shortest_distances_A": {"bicrystal": {"Al–Al": 2.54, "Al–Ru": 2.36, "Ru–Ru": 2.29}, "bulk": {"Al–Al": 2.98, "Al–Ru": 2.58, "Ru–Ru": 2.98}}}, "its_electrons": {"method": "r²SCAN", "percent_reflected_at_0.15_eV_below_the_Fermi_level_at_it_and_0.15_eV_above": [64, 65, 62]}, "structure": {"repeat_in_the_plane_A": [[4.2186, 0.0, 0.0], [-2.1093, 13.5063, 0.0]], "lower_crystal": {"fills_the_heights_below_A": 0.041, "vectors_A": [[4.2186, 0.0, 0.0], [2.1093, 13.5063, 0.0], [2.1093, 3.6236, 0.4659]], "atoms_A": [["Ru", -1.055, 7.083, 3.651], ["Al", -1.055, 6.753, 6.214]]}, "atoms_between_A": [["Al", 3.164, 0.162, 0.158], ["Ru", 1.055, 8.735, 0.394], ["Al", 1.055, 3.791, 0.618], ["Ru", -1.055, 12.352, 0.862], ["Al", -1.055, 7.416, 1.087], ["Ru", 3.164, 2.467, 1.312], ["Al", 1.055, 11.032, 1.568], ["Ru", 1.055, 6.099, 1.789], ["Al", 1.055, 1.151, 2.026], ["Ru", -1.055, 9.72, 2.262], ["Al", 3.164, 4.779, 2.475], ["Ru", 1.055, 13.334, 2.723], ["Al", 1.055, 8.402, 2.964], ["Ru", 1.055, 3.464, 3.172], ["Al", -1.055, 12.019, 3.429], ["Ru", -1.055, 7.086, 3.648], ["Al", 3.164, 2.143, 3.844], ["Ru", 1.055, 10.698, 4.14], ["Al", 1.055, 5.774, 4.357], ["Ru", 1.055, 0.819, 4.587], ["Al", -1.055, 9.383, 4.834], ["Ru", 3.164, 4.453, 5.016], ["Al", 1.055, 12.986, 5.299], ["Ru", 1.055, 8.077, 5.538], ["Al", 1.055, 3.151, 5.73], ["Ru", -1.055, 11.683, 5.996], ["Al", -1.055, 6.759, 6.2], ["Ru", 3.164, 1.804, 6.366], ["Al", 1.055, 10.369, 6.753], ["Ru", 1.055, 5.46, 6.925], ["Al", 1.055, 0.483, 7.178], ["Ru", -1.055, 9.052, 7.403], ["Al", 3.164, 4.118, 7.543], ["Ru", 1.055, 12.667, 7.886], ["Al", 1.055, 7.749, 8.144], ["Ru", 1.055, 2.83, 8.28], ["Al", -1.055, 11.359, 8.549], ["Ru", 3.164, 6.411, 8.761], ["Al", 3.164, 1.501, 8.798], ["Ru", 1.055, 9.999, 9.385], ["Al", 1.055, 5.163, 9.518], ["Ru", 1.055, 0.151, 9.877], ["Al", -1.055, 8.65, 9.9], ["Ru", 3.164, 3.768, 10.106], ["Al", 1.055, 12.212, 10.414], ["Al", 1.055, 2.56, 10.805], ["Ru", 1.055, 7.457, 10.965], ["Al", 3.164, 6.029, 11.159], ["Ru", -1.055, 10.894, 11.156], ["Ru", 3.164, 1.079, 11.285], ["Al", 3.164, 3.407, 12.427], ["Al", -1.055, 13.148, 12.427], ["Al", 1.055, 9.845, 12.427], ["Ru", -1.055, 8.402, 12.427], ["Ru", 1.055, 4.821, 12.427], ["Ru", 3.164, 1.079, 13.57], ["Ru", -1.055, 10.894, 13.699], ["Al", 3.164, 6.029, 13.696], ["Ru", 1.055, 7.457, 13.89], ["Al", 1.055, 2.56, 14.049], ["Al", 1.055, 12.212, 14.44], ["Ru", 3.164, 3.768, 14.749], ["Al", -1.055, 8.65, 14.954], ["Ru", 1.055, 0.151, 14.978], ["Al", 1.055, 5.163, 15.336], ["Ru", 1.055, 9.999, 15.47], ["Al", 3.164, 1.501, 16.057], ["Ru", 3.164, 6.411, 16.094], ["Al", -1.055, 11.359, 16.306], ["Ru", 1.055, 2.83, 16.575], ["Al", 1.055, 7.749, 16.711], ["Ru", 1.055, 12.667, 16.969], ["Al", 3.164, 4.118, 17.312], ["Ru", -1.055, 9.052, 17.452], ["Al", 1.055, 0.483, 17.676], ["Ru", 1.055, 5.46, 17.93], ["Al", 1.055, 10.369, 18.102], ["Ru", 3.164, 1.804, 18.488], ["Al", -1.055, 6.759, 18.654], ["Ru", -1.055, 11.683, 18.859], ["Al", 1.055, 3.151, 19.125], ["Ru", 1.055, 8.077, 19.317], ["Al", 1.055, 12.986, 19.555], ["Ru", 3.164, 4.453, 19.839], ["Al", -1.055, 9.383, 20.02], ["Ru", 1.055, 0.819, 20.268], ["Al", 1.055, 5.774, 20.497], ["Ru", 1.055, 10.698, 20.715], ["Al", 3.164, 2.143, 21.011], ["Ru", -1.055, 7.086, 21.207], ["Al", -1.055, 12.019, 21.425], ["Ru", 1.055, 3.464, 21.682], ["Al", 1.055, 8.402, 21.891], ["Ru", 1.055, 13.334, 22.132], ["Al", 3.164, 4.779, 22.38], ["Ru", -1.055, 9.72, 22.593], ["Al", 1.055, 1.151, 22.829], ["Ru", 1.055, 6.099, 23.065], ["Al", 1.055, 11.032, 23.287], ["Ru", 3.164, 2.467, 23.543], ["Al", -1.055, 7.416, 23.767], ["Ru", -1.055, 12.352, 23.993], ["Al", 1.055, 3.791, 24.237], ["Ru", 1.055, 8.735, 24.46], ["Al", 3.164, 0.162, 24.697]], "upper_crystal": {"fills_the_heights_above_A": 24.814, "vectors_A": [[-4.2186, 0.0, 0.0], [-2.1093, -13.5063, 0.0], [-2.1093, -3.6236, 0.4659]], "atoms_A": [["Ru", -1.055, 6.424, 16.079], ["Al", -1.055, 6.753, 18.641]]}}, "run_times": ["r²SCAN relaxation between two leads, in our DFT code (165 atoms): 13 s on one H200.", "r²SCAN transmission in our DFT code (233 atoms): 375 s on one H200.", "PBEsol transmission in our DFT code (233 atoms): 278 s on one H200.", "LAK transmission in our DFT code (233 atoms): 507 s on one H200."]}